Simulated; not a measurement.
{"formula": "Ti2Nb8Rh", "space_group": "C2/m", "property": "relaxed structure and formation energy", "method": {"name": "r²SCAN", "program": "dft", "known_error": "On alloys and other crystals with few anions or none in our tests, it missed measured formation enthalpies by 0.05 eV per atom and volumes by 1.5% on average. Its competing phases and elements may have used any of our builds. Put on one zero, their energies agreed within 0.13 meV per atom in nine of ten, but about one magnetic run in fifty ended in another state."}, "notes": ["A learned potential took the relaxation's first steps, and DFT finished it. No distortion of lower symmetry was looked for, except any that an order of spins or orbitals brings, so the crystal may be unstable against one.", "The hull is built from a list of measured and predicted phases of these elements, in the same method. Most of those were relaxed by a learned potential and then loosely by DFT, which in a few left the potential's cell as it was.", "In our tests the cohesive energies of 22 transition metals missed by 0.4 eV per atom on average, and a compound carries its elements' errors in proportion.", "The states at the Fermi level are averaged over about 0.1 eV.", "A label such as Nb1 counts that element's sites, in the structure's order.", "The formation energy is relative to ω-Ti (lower in r²SCAN than its usual form), bcc Nb and fcc Rh.", "Our list of phases has no other structure of this formula, so none was compared."], "values": {"formation_energy_eV_per_atom": -0.077, "energy_above_hull_meV_per_atom": 105, "cohesive_energy_eV_per_atom": 6.1, "band_gap_eV": 0.0, "states_at_fermi_level_per_eV_per_atom": 1.3, "unenhanced_sommerfeld_coefficient_mJ_per_K2_per_mol_of_atoms": 3.05, "density_g_per_cm3": 8.2, "volume_Å3_per_atom": 17.33, "magnetic_order": "none", "dimensions_of_bonding": 3, "is_polar": false, "nearest_neighbours_Å": {"Nb–Nb": 2.77, "Nb–Rh": 2.78, "Ti–Nb": 2.81}, "neighbours": {"Ti": "12 Nb at 2.81 to 3.24 Å and 2 Rh at 3.28 Å", "Nb1": "2 Rh at 2.78 and 3.25 Å, 10 Nb (5 at 2.80 to 2.83 and 5 at 3.22 to 3.32 Å) and 2 Ti at 2.81 Å", "Nb2": "10 Nb (4 at 2.78 to 2.82 and 6 at 3.22 to 3.32 Å), 1 Rh at 2.80 Å and 3 Ti (2 at 2.84 and 1 at 2.88 Å)", "Nb3": "10 Nb (7 at 2.78 to 2.86 and 3 at 3.28 to 3.32 Å) and 4 Ti (1 at 2.83, 2 at 3.23 and 1 at 3.24 Å)", "Nb4": "9 Nb (4 at 2.77 to 2.84 and 5 at 3.25 to 3.29 Å), 3 Ti (1 at 2.84, 1 at 2.85 and 1 at 3.19 Å) and 2 Rh at 2.84 Å", "Rh": "10 Nb (8 at 2.78 to 2.84 and 2 at 3.25 Å) and 4 Ti at 3.28 Å"}, "lowest_mixture_of_other_formulas": [{"formula": "Nb", "share_of_atoms": 0.727}, {"formula": "Ti2Rh", "space_group": "I4/mmm", "share_of_atoms": 0.273, "formation_energy_eV_per_atom": -0.667, "structure_is_from": "the Materials Project"}], "energy_above_that_mixture_meV_per_atom": 105}, "structure": {"cell": {"a": 15.348, "b": 4.635, "c": 5.359, "beta": 89.93}, "sites": [["Ti", "4i", 0.3638, 0, 0.1875], ["Nb", "4i", 0.0895, 0, 0.5492], ["Nb", "4i", 0.1795, 0, 0.0925], ["Nb", "4i", 0.2711, 0, 0.6446], ["Nb", "4i", 0.454, 0, 0.7226], ["Rh", "2a", 0, 0, 0]], "relaxed_in": "r²SCAN", "before_relaxation": {"source": "a calculated one from the Alexandria database", "space_group": "C2/m", "cell": {"a": 15.335, "b": 4.662, "c": 5.416, "beta": 90.21}, "sites": [["Ti", "4i", 0.3641, 0, 0.1874], ["Nb", "4i", 0.0899, 0, 0.5489], ["Nb", "4i", 0.18, 0, 0.0904], ["Nb", "4i", 0.2718, 0, 0.6432], ["Nb", "4i", 0.4541, 0, 0.7243], ["Rh", "2a", 0, 0, 0]]}}, "notes_on_the_results": {"notes": ["No lower state came from starting with parallel or opposed spins."]}, "run_times": {"relaxation_and_ground_state": ["The learned potential PET-MAD, first guess at the structure, which DFT may not use (11 atoms): 17 s on 4 vCPUs (AMD EPYC).", "r²SCAN single point, 5 runs (11 atoms): from 18 s (192 k-points, light settings) to 65 s (60 k-points, spin-polarised) on 4 vCPUs (Intel Xeon), summing to 2.5 min.", "r²SCAN single point, 18 runs: from 13 s (11 atoms, 192 k-points, spin-polarised, light settings) to 33 s (22 atoms, 96 k-points, spin-polarised, light settings) on 16 vCPUs, summing to 6.3 min.", "r²SCAN relaxation, 2 runs (11 atoms): 16 s (192 k-points, 7 steps) and 54 s (480 k-points, 6 steps) on 16 vCPUs (Intel Xeon).", "r²SCAN single point with band energies (11 atoms, 240 k-points, bands at 314 k-points): 21 s on 16 vCPUs (Intel Xeon).", "Together these used 2.3 vCPU-hours."]}}